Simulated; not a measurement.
{"formula": "Pb(OH)Cl", "space_group": "C2/m", "property": "point defect", "of": {"defect": "Cl vacancy"}, "method": {"name": "DD-RSH-CAM supercell at one k-point, with the atoms held where r²SCAN+rVV10 left them after a search in PBEsol, and corrected for its size", "program": "VASP 6.6.1, with our DFT code for the band gap and the permittivities, and pydefect 0.10.1 for the correction", "known_error": "Seven anion vacancies' levels were 0.2 eV from measured ones on average."}, "notes": ["Charges from +3 to −1 were calculated, in a supercell of 64 atoms whose images lie 10.8 Å apart. There, at one mean-value k-point, away from Γ, VASP relaxed 15 defect structures with PBEsol, and then, with r²SCAN+rVV10, the best at each charge that the defect held. A relaxation stops, often at its first step in the second functional, once it is predicted to gain under 4 meV more in the first or 8 meV in the second, and that gain is counted. One that runs out of steps may have up to 50 meV left. The size correction (after Kumagai and Oba) uses a static permittivity of 15 to 27 by axis.", "VASP then ran DD-RSH-CAM on four of the defect's structures and on the perfect cell, with the atoms held. Those are the states that were stable in r²SCAN or might become so, and the hybrid hasn't tested any other charge. The valence-band top is the perfect cell's highest level, moved by r²SCAN's step from its k-point to the true top, and the gap of 4.6 eV is DD-RSH-CAM's by our DFT code. These values leave out spin–orbit coupling, which narrows the ground state's gap by 0.29 eV. DD-RSH-CAM's share of exact exchange falls from 100% at short range to 23% at long range, which is the inverse of the crystal's electronic permittivity, and is half way between at 0.4 Å.", "Only the nearest neighbours are listed, so longer bonds may be left out.", "In our tests on nine oxides of Zn, Cd or main-group metals, DD-RSH-CAM's gap was always wider than the measured one, by 0.7 eV on average. So this gap may be too wide, and levels may lie nearer one edge or both than is given.", "The remaining notes are on the crystal's structure and ground state.", "The gap in r²SCAN+rVV10 is typically 20 to 30% too narrow, by our tests.", "With spin–orbit coupling a gap in r²SCAN+rVV10 is usually too narrow, so it needn't be nearer the real one than the gap without."], "structure": {"cell": {"a": 10.811, "b": 3.996, "c": 7.202, "beta": 117.46}, "sites": [["Pb", "4i", 0.1716, 0, 0.2379], ["O", "4i", 0.2002, 0, 0.5875], ["H", "4i", 0.1177, 0, 0.6078], ["Cl", "4i", 0.4334, 0, 0.1928]], "relaxed_in": "r²SCAN+rVV10", "starting_structure": "a measured one from the Crystallography Open Database"}, "values": {"host_band_gap_eV": 4.61, "stable_charges": [1, -1], "further_charges_may_be_stable": true, "transition_levels": [{"charges": "+1/-1", "above_valence_band_eV": 3.95, "below_conduction_band_eV": 0.66}]}, "ground_state": {"method": "r²SCAN+rVV10", "program": "our DFT code", "energy_above_hull_meV_per_atom": 0, "magnetic_order": "none"}, "repeats": [{"of": "the study of a defect in DD-RSH-CAM", "report": ["Our DFT code repeated one DD-RSH-CAM run for each charge that counts, on the structure that was picked from VASP's runs, with its own PAW files. Counting from the valence-band top, it has (+1/−1) at 3.90 eV (3.95 eV). VASP's values are in brackets. The gap, the step from the supercell's k-point to the true valence-band top and the permittivity weren't repeated. Our DFT code's orbitals weren't examined, so VASP's runs decide which states count."], "run_times": {"this_calculation": ["Our DFT code, DD-RSH-CAM single point, 4 runs (1 k-point): from 87 s (63 atoms, charged cell) to 3.5 min (63 atoms, spin-polarised) on 16 vCPUs, summing to 11 min.", "pydefect, finite-size charge corrections, 2 runs: 2 s each on 4 vCPUs (Intel Xeon).", "Our DFT code, r²SCAN+rVV10 single point with band energies (8 atoms, 144 k-points, bands at 26 k-points): 9 s on 4 vCPUs (Intel Xeon).", "Together these used 3.1 vCPU-hours."]}}], "notes_on_the_results": {"notes": ["As the Fermi level rises through the gap, the defect's charge goes from +1 to −1. (+1/−1) lies 3.95 eV above the valence-band top and 0.66 eV below the conduction-band bottom. It takes more than one electron at once, but there the charge 0 lies 0.04 eV higher, so near that a negative U isn't shown.", "Counting from the valence-band top, the study from r²SCAN+rVV10's energies, in HSE06's gap of 3.8 eV, has (+1/0) at 2.86 eV; (0/−1) unsettled at 3.54 eV. That puts (+1/0) 0.93 eV below HSE06's conduction-band bottom. That study's energy at a charge of 0 isn't plain r²SCAN's, whose self-interaction tends to spread a carrier. The trapped electron's energy is taken from its orbital, as calculated in the same structure without that carrier.", "At a charge of +1, its 2 nearest H (at first 2.66 Å away) move about 0.1 Å outwards, and its 3 nearest Pb (at first 2.99 to 3.16 Å away) move about 0.15 Å outwards. At a charge of −1, one Pb atom nearby moves 1.1 Å towards the site, and then has 3 O at 2.49 to 2.67 Å and 3 H at 3.00 to 3.03 Å, while one other Pb atom moves 1.0 Å towards the site.", "With self-interaction taken out, the study in r²SCAN traps an electron 0.93 eV from the conduction-band bottom, at a charge of 0. Methods can differ by half an eV or more on such a carrier, even on one structure."]}, "run_times": {"this_property": ["Our DFT code, r²SCAN DFPT permittivity and Born charges with their ground state (8 atoms, 72 k-points, further k-points of its own for the field's response): 13 s on 16 vCPUs (AMD EPYC).", "Our DFT code, RPA@r²SCAN dielectric matrix at one q-point with its ground state (8 atoms, 4 k-points, 1,239 empty bands, 150 eV screening cutoff): 9 s on 16 vCPUs (AMD EPYC).", "Our DFT code, DD-RSH-CAM single point (8 atoms, 36 k-points): 12 s on 16 vCPUs (AMD EPYC).", "Our DFT code, DD-RSH-CAM's screened stand-in single point with band energies (8 atoms, 36 k-points, bands at 2 k-points): 17 s on 16 vCPUs (AMD EPYC).", "Our DFT code, r²SCAN single point, 2 runs (8 atoms): 6 s (72 k-points) and 9 s (288 k-points) on 4 vCPUs (AMD EPYC).", "Our DFT code, r²SCAN single point with band energies, 3 runs (8 atoms, 72 k-points): from 7 s (bands at 29 k-points) to 11 s (bands at 150 k-points) on 4 vCPUs (AMD EPYC), summing to 25 s.", "Our DFT code, HSE06 single point with band energies (8 atoms, 36 k-points, bands at 2 k-points): 16 s on 16 vCPUs (AMD EPYC).", "Our DFT code, r²SCAN single point with band energies (8 atoms, 144 k-points, bands at 4 k-points): 9 s on 4 vCPUs (AMD EPYC).", "Our DFT code, r²SCAN DFPT Γ-point phonons, permittivity and Born charges with their ground state (8 atoms, 72 k-points, further k-points of its own for the field's response): 15 s on 16 vCPUs (AMD EPYC).", "Our DFT code, r²SCAN DFPT Γ-point phonons with their ground state (8 atoms, 288 k-points): 18 s on 16 vCPUs (AMD EPYC).", "pydefect, finite-size charge corrections, 24 runs: 2 to 9 s each on 4 vCPUs, summing to 77 s.", "Its runs, timed or not, include those on the perfect crystal, and the semilocal search for the defect's structures."]}}